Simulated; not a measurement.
{"formula": "Ca4InGe4", "space_group": "C2/c", "property": "surface energy and work function", "of": {"face": "(1 0 0)", "termination": "half a plane of In, with Ca at 1.42 Å beneath it as cut"}, "method": {"name": "r²SCAN on a slab", "program": "dft", "known_error": "In our r²SCAN tests, work functions were 0.2 eV too low on average and up to 0.7 (37 faces of 16 crystals), and five elements' mean surface energies within 21% of measurement; compounds' are untested."}, "notes": ["The surface stress is rough: in our test on one face of a metal, it went from 0.8 to 1.9 N/m with the mesh and the thickness.", "The cut leaves half of one plane on each side, and a face that ends in a whole plane can have very different values.", "The cut breaks 16.5 Ca–In (3.42 to 3.55 Å), 8.3 Ca–Ca (3.64 to 3.82 Å), 8.3 Ca–Ge (3.24 Å) and 8.3 In–Ge (2.82 to 2.95 Å) bonds per nm², for the two new faces together.", "The slab is bare and stoichiometric. A learned potential (PET-OMat) chose its cut and starting positions, from which r²SCAN relaxed it. A reconstruction may have been missed, and no other thickness was tried."], "structure": {"cell": {"a": 18.486, "b": 5.81, "c": 8.32, "beta": 99.4}, "sites": [["Ca", "8f", 0.0777, 0.1417, 0.124], ["Ca", "8f", 0.1941, 0.3691, 0.7993], ["In", "4e", 0, 0.6543, 0.25], ["Ge", "8f", 0.0843, 0.3609, 0.4776], ["Ge", "8f", 0.1947, 0.1259, 0.4415]], "relaxed_in": "r²SCAN", "starting_structure": "a calculated one from the Materials Cloud three-dimensional crystals database, as copied in the data set Massive Atomic Diversity", "slab": {"atoms": 36, "thickness_A": 18.2, "surface_cell": {"a": 5.81, "b": 8.32, "gamma": 90.0}}}, "values": {"surface_energy_J_per_m2": 0.77, "work_function_eV": 3.79, "tensile_surface_stress_averaged_over_directions_N_per_m": 0.8, "outer_atoms_move_out_from_slab_middle_A": {"In": -0.3}}, "ground_state": {"method": "r²SCAN", "program": "dft", "energy_above_hull_meV_per_atom": 5, "magnetic_order": "none"}, "notes_on_the_results": {"notes": ["Another cut of this face gives 0.81 J/m², as the mean of its two sides."]}, "run_times": {"this_property": ["The learned potential PET-OMat, first guess at the structure, which DFT may not use (18 atoms): 11 s on 4 vCPUs (Intel Xeon).", "The learned potential PET-OMat, screening and relaxations of candidate slabs, 3 runs (at most 112 atoms): from 41 s (1 face) to 5.9 min (16 faces) on 16 vCPUs (AMD EPYC), summing to 7.3 min.", "r²SCAN relaxation in a fixed cell, 5 runs (cell with vacuum): from 91 s (36 atoms, 35 k-points, 5 steps) to 4.2 min (72 atoms, 14 k-points, 6 steps) on 16 vCPUs, summing to 12 min.", "r²SCAN single point, 9 runs: from 71 s (18 atoms, 480 k-points) to 4.1 min (72 atoms, 30 k-points, cell with vacuum) on 16 vCPUs, summing to 19 min.", "Together these used 10 vCPU-hours.", "These runs were for 5 cuts of its faces together."]}}